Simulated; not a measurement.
{"material": "amorphous Ga₀.₉Y₀.₁O₁.₂₉N₀.₁₄ on GaN", "family": "amorphous insulators on GaN and silicon carbide", "design": {"channel": "GaN", "host": "Ga", "guest": "Y", "share": 0.1, "nitrogen": 0.1}, "what": "one periodic stack of amorphous Ga₀.₉Y₀.₁O₁.₂₉N₀.₁₄ and GaN(0001), with two interfaces", "formula": "Ga167Y5H18N128O75", "method": "Quenched from the melt with the learned potential PET-MAD, and partly relaxed in r²SCAN with the channel's inner planes held. The barriers use this stack's line-up, HSE06 edges for the channel, and dielectric-dependent PBE0 edges for the vibrating glass. The channel is two mirrored halves, whose backs are capped with hydrogen and face each other across a gap.", "check_against_measurements": {"summary": "Barriers for holes were compared with 18 photoemission values from three groups, mostly of simple oxides on GaN. A change of insulator within one group's values was 0.63 eV off, against 1.03 eV for predicting no change, but among the metal oxides alone it was hardly better than predicting no change. Barriers for electrons failed the same check (1.6 eV off, no better than no change), and oxynitrides, the interface's own dipole and the other properties are unchecked.", "properties": {"barrier for holes": {"bar": "missed, with an error in a change of 0.63 eV, where 0.5 was allowed and predicting no change gives 1.03", "least_change_taken_as_resolved": "0.65 eV"}}, "failed": {"barrier for electrons": "an error in a change of 1.63 eV, against a bar of 0.50 and 1.60 for predicting no change"}}, "known_limit": "Against 12 measured cases on GaN and SiC, ten of this method's conduction edges were within about 0.8 eV, as often high as low. MgO's was about 3 eV too low, and that of an oxide of Al and Ti 1.5 eV too high. So a change in the barrier for electrons between insulators was no better than predicting none.", "caveats": ["By our own rule, a cell is partly crystallised if its cations' strongest Bragg peak is over half a perfect crystal's. Glassy ones have 0.15 to 0.4 of it, and some lie between.", "The hybrid's gaps of these glasses can miss those of real films by about 2 eV either way. Silica's is 9.9 eV against a measured 8.9 (Afanas'ev and Stesmans, 2000), and MgO's barriers on GaN are 2.3 eV for holes and 0.1 for electrons, against a measured 1.2 and 2.8 (Supardan and colleagues, 2019)."], "against_photoemission": "This very pair wasn't compared. In the check's Ga₂O₃ on GaN, the insulator's conduction edge over the channel's valence edge is 0.38 eV below one group's measured value, and the barrier for holes is within 0.1 eV of one group's measured value. Nitrogen moves the valence edge, and this design may miss by another amount.", "quench_ps": 13.8, "partly_crystallised": false, "strongest_bragg_peak_of_the_cations": 0.326, "barriers_ev": {"electrons": 1.003, "holes": 0.295}, "r2scan_gap_at_one_k_point_ev": 1.808, "largest_force_left_ev_angstrom": 0.09, "structure_from_learned_potential": {"lattice_angstrom": [[9.567, 5.524, 0.0], [-9.567, 5.524, 0.0], [0.0, 0.0, 48.635]], "sites_fractional": [["Ga", 0.0031, 0.4975, 0.5776], ["Ga", 0.1634, 0.8323, 0.5729], ["Ga", 0.0054, 0.0043, 0.5766], ["Ga", 0.1664, 0.3314, 0.5785], ["Ga", 0.3351, 0.6673, 0.5759], ["Ga", 0.3384, 0.1678, 0.5776], ["Ga", 0.5015, 0.5007, 0.5772], ["Ga", 0.6703, 0.8364, 0.5765], ["Ga", 0.5014, 0.0028, 0.5752], ["Ga", 0.6697, 0.3345, 0.5773], ["Ga", 0.8341, 0.669, 0.5774], ["Ga", 0.837, 0.1649, 0.5767], ["N", 0.1669, 0.6648, 0.5632], ["N", 0.3329, 0.0004, 0.5629], ["N", 0.1715, 0.1682, 0.5637], ["N", 0.3344, 0.4998, 0.5644], ["N", 0.5024, 0.8347, 0.5637], ["N", 0.5054, 0.3367, 0.5639], ["N", 0.6671, 0.6668, 0.5642], ["N", 0.8372, 0.0002, 0.5635], ["N", 0.6701, 0.168, 0.5639], ["N", 0.8372, 0.5034, 0.5649], ["N", 0.9973, 0.8344, 0.5632], ["N", 0.0019, 0.3314, 0.5634], ["Ga", 0.1663, 0.6653, 0.5231], ["Ga", 0.3336, 0.0011, 0.5229], ["Ga", 0.1676, 0.1673, 0.5238], ["Ga", 0.3331, 0.4992, 0.5239], ["Ga", 0.5003, 0.8332, 0.5234], ["Ga", 0.5008, 0.3338, 0.5237], ["Ga", 0.6665, 0.6663, 0.5237], ["Ga", 0.8341, 0.0004, 0.5234], ["Ga", 0.6677, 0.1674, 0.5235], ["Ga", 0.8341, 0.5005, 0.5241], ["Ga", 0.9987, 0.8336, 0.523], ["Ga", 0.0007, 0.333, 0.5236], ["N", 0.0, 0.5, 0.5103], ["N", 0.1667, 0.8333, 0.5103], ["N", 0.0, 0.0, 0.5103], ["N", 0.1667, 0.3333, 0.5103], ["N", 0.3333, 0.6667, 0.5103], ["N", 0.3333, 0.1667, 0.5103], ["N", 0.5, 0.5, 0.5103], ["N", 0.6667, 0.8333, 0.5103], ["N", 0.5, 0.0, 0.5103], ["N", 0.6667, 0.3333, 0.5103], ["N", 0.8333, 0.6667, 0.5103], ["N", 0.8333, 0.1667, 0.5103], ["Ga", 0.0, 0.5, 0.4701], ["Ga", 0.1667, 0.8333, 0.4701], ["Ga", 0.0, 0.0, 0.4701], ["Ga", 0.1667, 0.3333, 0.4701], ["Ga", 0.3333, 0.6667, 0.4701], ["Ga", 0.3333, 0.1667, 0.4701], ["Ga", 0.5, 0.5, 0.4701], ["Ga", 0.6667, 0.8333, 0.4701], ["Ga", 0.5, 0.0, 0.4701], ["Ga", 0.6667, 0.3333, 0.4701], ["Ga", 0.8333, 0.6667, 0.4701], ["Ga", 0.8333, 0.1667, 0.4701], ["N", 0.1667, 0.6667, 0.4569], ["N", 0.3333, 1.0, 0.4569], ["N", 0.1667, 0.1667, 0.4569], ["N", 0.3333, 0.5, 0.4569], ["N", 0.5, 0.8333, 0.4569], ["N", 0.5, 0.3333, 0.4569], ["N", 0.6667, 0.6667, 0.4569], ["N", 0.8333, 1.0, 0.4569], ["N", 0.6667, 0.1667, 0.4569], ["N", 0.8333, 0.5, 0.4569], ["N", 0.0, 0.8333, 0.4569], ["N", 1.0, 0.3333, 0.4569], ["Ga", 0.1667, 0.6667, 0.4167], ["Ga", 0.3333, 1.0, 0.4167], ["Ga", 0.1667, 0.1667, 0.4167], ["Ga", 0.3333, 0.5, 0.4167], ["Ga", 0.5, 0.8333, 0.4167], ["Ga", 0.5, 0.3333, 0.4167], ["Ga", 0.6667, 0.6667, 0.4167], ["Ga", 0.8333, 1.0, 0.4167], ["Ga", 0.6667, 0.1667, 0.4167], ["Ga", 0.8333, 0.5, 0.4167], ["Ga", 0.0, 0.8333, 0.4167], ["Ga", 1.0, 0.3333, 0.4167], ["N", 0.0, 0.5, 0.4035], ["N", 0.1667, 0.8333, 0.4035], ["N", 0.0, 0.0, 0.4035], ["N", 0.1667, 0.3333, 0.4035], ["N", 0.3333, 0.6667, 0.4035], ["N", 0.3333, 0.1667, 0.4035], ["N", 0.5, 0.5, 0.4035], ["N", 0.6667, 0.8333, 0.4035], ["N", 0.5, 0.0, 0.4035], ["N", 0.6667, 0.3333, 0.4035], ["N", 0.8333, 0.6667, 0.4035], ["N", 0.8333, 0.1667, 0.4035], ["Ga", 0.0, 0.5, 0.3633], ["Ga", 0.1667, 0.8333, 0.3633], ["Ga", 0.0, 0.0, 0.3633], ["Ga", 0.1667, 0.3333, 0.3633], ["Ga", 0.3333, 0.6667, 0.3633], ["Ga", 0.3333, 0.1667, 0.3633], ["Ga", 0.5, 0.5, 0.3633], ["Ga", 0.6667, 0.8333, 0.3633], ["Ga", 0.5, 0.0, 0.3633], ["Ga", 0.6667, 0.3333, 0.3633], ["Ga", 0.8333, 0.6667, 0.3633], ["Ga", 0.8333, 0.1667, 0.3633], ["N", 0.1667, 0.6667, 0.3501], ["N", 0.3333, 1.0, 0.3501], ["N", 0.1667, 0.1667, 0.3501], ["N", 0.3333, 0.5, 0.3501], ["N", 0.5, 0.8333, 0.3501], ["N", 0.5, 0.3333, 0.3501], ["N", 0.6667, 0.6667, 0.3501], ["N", 0.8333, 1.0, 0.3501], ["N", 0.6667, 0.1667, 0.3501], ["N", 0.8333, 0.5, 0.3501], ["N", 0.0, 0.8333, 0.3501], ["N", 1.0, 0.3333, 0.3501], ["H", 0.3333, 1.0, 0.3292], ["H", 0.1667, 0.1667, 0.3292], ["H", 0.3333, 0.5, 0.3292], ["H", 0.5, 0.8333, 0.3292], ["H", 0.6667, 0.6667, 0.3292], ["H", 0.6667, 0.1667, 0.3292], ["H", 0.8333, 0.5, 0.3292], ["H", 0.0, 0.8333, 0.3292], ["H", 1.0, 0.3333, 0.3292], ["Ga", 0.0052, 0.5012, 0.9993], ["Ga", 0.1665, 0.8347, 0.0022], ["Ga", 0.9995, 0.9975, 0.0005], ["Ga", 0.1618, 0.3265, 0.9985], ["Ga", 0.3294, 0.6642, 0.0011], ["Ga", 0.3349, 0.1686, 0.0018], ["Ga", 0.5, 0.4982, 0.0009], ["Ga", 0.6647, 0.8327, 0.9993], ["Ga", 0.4974, 0.9987, 0.9986], ["Ga", 0.6674, 0.3332, 0.0018], ["Ga", 0.8335, 0.6608, 0.0002], ["Ga", 0.8327, 0.1656, 0.0005], ["N", 0.1669, 0.6678, 0.0139], ["N", 0.3345, 0.0018, 0.0137], ["N", 0.1649, 0.1643, 0.0134], ["N", 0.3294, 0.4945, 0.0123], ["N", 0.4984, 0.8312, 0.0131], ["N", 0.5014, 0.3345, 0.0143], ["N", 0.6678, 0.6668, 0.0123], ["N", 0.8317, 0.9971, 0.0125], ["N", 0.6649, 0.1643, 0.0129], ["N", 0.8365, 0.498, 0.0138], ["N", 0.9968, 0.8303, 0.0136], ["N", 0.0003, 0.3314, 0.0131], ["Ga", 0.1664, 0.6663, 0.0538], ["Ga", 0.3343, 0.0004, 0.0536], ["Ga", 0.1662, 0.1668, 0.0535], ["Ga", 0.3323, 0.4987, 0.0531], ["Ga", 0.5, 0.8334, 0.0532], ["Ga", 0.5005, 0.3337, 0.0541], ["Ga", 0.6673, 0.6673, 0.0531], ["Ga", 0.833, 0.9994, 0.0532], ["Ga", 0.6663, 0.166, 0.0532], ["Ga", 0.8344, 0.5, 0.0536], ["Ga", 0.9994, 0.833, 0.0537], ["Ga", 0.0003, 0.3333, 0.0531], ["N", 0.0, 0.5, 0.0666], ["N", 0.1667, 0.8333, 0.0666], ["N", 0.0, 0.0, 0.0666], ["N", 0.1667, 0.3333, 0.0666], ["N", 0.3333, 0.6667, 0.0666], ["N", 0.3333, 0.1667, 0.0666], ["N", 0.5, 0.5, 0.0666], ["N", 0.6667, 0.8333, 0.0666], ["N", 0.5, 0.0, 0.0666], ["N", 0.6667, 0.3333, 0.0666], ["N", 0.8333, 0.6667, 0.0666], ["N", 0.8333, 0.1667, 0.0666], ["Ga", 0.0, 0.5, 0.1068], ["Ga", 0.1667, 0.8333, 0.1068], ["Ga", 0.0, 0.0, 0.1068], ["Ga", 0.1667, 0.3333, 0.1068], ["Ga", 0.3333, 0.6667, 0.1068], ["Ga", 0.3333, 0.1667, 0.1068], ["Ga", 0.5, 0.5, 0.1068], ["Ga", 0.6667, 0.8333, 0.1068], ["Ga", 0.5, 0.0, 0.1068], ["Ga", 0.6667, 0.3333, 0.1068], ["Ga", 0.8333, 0.6667, 0.1068], ["Ga", 0.8333, 0.1667, 0.1068], ["N", 0.1667, 0.6667, 0.12], ["N", 0.3333, 1.0, 0.12], ["N", 0.1667, 0.1667, 0.12], ["N", 0.3333, 0.5, 0.12], ["N", 0.5, 0.8333, 0.12], ["N", 0.5, 0.3333, 0.12], ["N", 0.6667, 0.6667, 0.12], ["N", 0.8333, 1.0, 0.12], ["N", 0.6667, 0.1667, 0.12], ["N", 0.8333, 0.5, 0.12], ["N", 0.0, 0.8333, 0.12], ["N", 1.0, 0.3333, 0.12], ["Ga", 0.1667, 0.6667, 0.1602], ["Ga", 0.3333, 1.0, 0.1602], ["Ga", 0.1667, 0.1667, 0.1602], ["Ga", 0.3333, 0.5, 0.1602], ["Ga", 0.5, 0.8333, 0.1602], ["Ga", 0.5, 0.3333, 0.1602], ["Ga", 0.6667, 0.6667, 0.1602], ["Ga", 0.8333, 1.0, 0.1602], ["Ga", 0.6667, 0.1667, 0.1602], ["Ga", 0.8333, 0.5, 0.1602], ["Ga", 0.0, 0.8333, 0.1602], ["Ga", 1.0, 0.3333, 0.1602], ["N", 0.0, 0.5, 0.1734], ["N", 0.1667, 0.8333, 0.1734], ["N", 0.0, 0.0, 0.1734], ["N", 0.1667, 0.3333, 0.1734], ["N", 0.3333, 0.6667, 0.1734], ["N", 0.3333, 0.1667, 0.1734], ["N", 0.5, 0.5, 0.1734], ["N", 0.6667, 0.8333, 0.1734], ["N", 0.5, 0.0, 0.1734], ["N", 0.6667, 0.3333, 0.1734], ["N", 0.8333, 0.6667, 0.1734], ["N", 0.8333, 0.1667, 0.1734], ["Ga", 0.0, 0.5, 0.2136], ["Ga", 0.1667, 0.8333, 0.2136], ["Ga", 0.0, 0.0, 0.2136], ["Ga", 0.1667, 0.3333, 0.2136], ["Ga", 0.3333, 0.6667, 0.2136], ["Ga", 0.3333, 0.1667, 0.2136], ["Ga", 0.5, 0.5, 0.2136], ["Ga", 0.6667, 0.8333, 0.2136], ["Ga", 0.5, 0.0, 0.2136], ["Ga", 0.6667, 0.3333, 0.2136], ["Ga", 0.8333, 0.6667, 0.2136], ["Ga", 0.8333, 0.1667, 0.2136], ["N", 0.1667, 0.6667, 0.2268], ["N", 0.3333, 1.0, 0.2268], ["N", 0.1667, 0.1667, 0.2268], ["N", 0.3333, 0.5, 0.2268], ["N", 0.5, 0.8333, 0.2268], ["N", 0.5, 0.3333, 0.2268], ["N", 0.6667, 0.6667, 0.2268], ["N", 0.8333, 1.0, 0.2268], ["N", 0.6667, 0.1667, 0.2268], ["N", 0.8333, 0.5, 0.2268], ["N", 0.0, 0.8333, 0.2268], ["N", 1.0, 0.3333, 0.2268], ["H", 0.3333, 1.0, 0.2477], ["H", 0.1667, 0.1667, 0.2477], ["H", 0.3333, 0.5, 0.2477], ["H", 0.5, 0.8333, 0.2477], ["H", 0.6667, 0.6667, 0.2477], ["H", 0.6667, 0.1667, 0.2477], ["H", 0.8333, 0.5, 0.2477], ["H", 0.0, 0.8333, 0.2477], ["H", 1.0, 0.3333, 0.2477], ["Ga", 0.9489, 0.4129, 0.887], ["Ga", 0.5247, 0.6956, 0.69], ["O", 0.3661, 0.7139, 0.8651], ["O", 0.176, 0.6952, 0.7701], ["Ga", 0.7175, 0.5634, 0.6991], ["Ga", 0.3684, 0.1582, 0.8946], ["Ga", 0.142, 0.1597, 0.8009], ["Ga", 0.9724, 0.3174, 0.9446], ["O", 0.3549, 0.5439, 0.6767], ["Ga", 0.8433, 0.481, 0.9478], ["Ga", 0.9713, 0.8107, 0.8059], ["O", 0.8189, 0.3449, 0.9205], ["Ga", 0.0783, 0.7563, 0.8918], ["Ga", 0.6625, 0.6661, 0.6341], ["Y", 0.7569, 0.3825, 0.7531], ["O", 0.3506, 0.127, 0.7641], ["O", 0.8605, 0.6562, 0.962], ["O", 0.0253, 0.0034, 0.6154], ["O", 0.1404, 0.9664, 0.719], ["O", 0.2085, 0.0989, 0.9141], ["O", 0.7778, 0.3007, 0.8679], ["Ga", 0.6792, 0.3897, 0.6494], ["Ga", 0.4685, 0.295, 0.7843], ["Ga", 0.3464, 0.3244, 0.6296], ["Ga", 0.0669, 0.161, 0.6388], ["O", 0.8438, 0.1532, 0.6151], ["O", 0.5967, 0.4557, 0.8379], ["O", 0.321, 0.6783, 0.6145], ["Ga", 0.2622, 0.0014, 0.8366], ["O", 0.5145, 0.3136, 0.9108], ["Ga", 0.4068, 0.3525, 0.8424], ["O", 0.0659, 0.4194, 0.8575], ["Ga", 0.9831, 0.9099, 0.6969], ["N", 0.2408, 0.7631, 0.914], ["O", 0.8266, 0.1547, 0.9621], ["N", 0.829, 0.3687, 0.6658], ["O", 0.9723, 0.8008, 0.9117], ["O", 0.6407, 0.7057, 0.8696], ["Ga", 0.1712, 0.1545, 0.9458], ["O", 0.1246, 0.2859, 0.96], ["Ga", 0.9912, 0.4695, 0.6904], ["O", 0.5992, 0.2356, 0.7861], ["O", 0.5709, 0.4388, 0.7608], ["O", 0.2176, 0.7693, 0.7156], ["O", 0.3728, 0.1899, 0.6145], ["Ga", 0.01, 0.3334, 0.823], ["Ga", 0.6598, 0.0089, 0.9449], ["O", 0.9273, 0.0196, 0.7153], ["O", 0.4922, 0.6398, 0.8138], ["Ga", 0.24, 0.3556, 0.6908], ["O", 0.021, 0.9916, 0.9623], ["Ga", 0.5057, 0.3461, 0.9465], ["N", 0.3328, 0.3177, 0.8049], ["Y", 0.19, 0.5106, 0.6436], ["O", 0.6747, 0.542, 0.6609], ["Ga", 0.3548, 0.5014, 0.7944], ["O", 0.4682, 0.0552, 0.8913], ["O", 0.2398, 0.2387, 0.6622], ["Ga", 0.6331, 0.6486, 0.834], ["O", 0.8127, 0.7064, 0.8255], ["O", 0.6537, 0.0516, 0.6591], ["O", 0.1089, 0.6246, 0.6669], ["O", 0.5401, 0.222, 0.6666], ["O", 0.0623, 0.8687, 0.6661], ["Ga", 0.5052, 0.0656, 0.6477], ["O", 0.0073, 0.4664, 0.6148], ["O", 0.3299, 0.656, 0.9625], ["O", 0.671, 0.3882, 0.7115], ["N", 0.0614, 0.3386, 0.6855], ["Ga", 0.8546, 0.311, 0.6305], ["O", 0.9586, 0.851, 0.7694], ["N", 0.4954, 0.9961, 0.9599], ["O", 0.1967, 0.4991, 0.8108], ["Ga", 0.2486, 0.5447, 0.8475], ["Ga", 0.208, 0.5876, 0.9303], ["O", 0.3395, 0.1753, 0.8573], ["Y", 0.3473, 0.7363, 0.7442], ["O", 0.3849, 0.9835, 0.8157], ["Ga", 0.7352, 0.9623, 0.6436], ["O", 0.5281, 0.8214, 0.7142], ["Ga", 0.4944, 0.6598, 0.9485], ["N", 0.754, 0.1599, 0.7164], ["Ga", 0.2253, 0.1265, 0.7392], ["Ga", 0.6886, 0.2455, 0.6922], ["O", 0.7001, 0.0477, 0.9094], ["Ga", 0.9175, 0.9832, 0.7555], ["Ga", 0.0094, 0.8393, 0.6298], ["O", 0.2146, 0.882, 0.8669], ["O", 0.0845, 0.4175, 0.9132], ["Ga", 0.4697, 0.6313, 0.8814], ["O", 0.1446, 0.8162, 0.6115], ["O", 0.0967, 0.138, 0.7631], ["O", 0.8879, 0.5724, 0.7728], ["O", 0.9134, 0.0573, 0.6619], ["O", 0.3432, 0.2111, 0.9645], ["O", 0.6445, 0.83, 0.96], ["O", 0.9118, 0.4091, 0.8086], ["Ga", 0.6501, 0.9858, 0.7353], ["O", 0.0358, 0.6968, 0.8213], ["O", 0.8787, 0.7229, 0.7079], ["Ga", 0.3061, 0.8287, 0.6246], ["O", 0.573, 0.5872, 0.7117], ["Y", 0.8251, 0.5119, 0.8395], ["O", 0.4016, 0.6102, 0.9163], ["O", 0.682, 0.8326, 0.6143], ["O", 0.3102, 0.307, 0.7213], ["O", 0.4917, 0.9517, 0.7568], ["Ga", 0.9069, 0.1597, 0.6967], ["Ga", 0.4585, 0.4687, 0.7384], ["N", 0.0128, 0.4942, 0.9605], ["O", 0.5075, 0.5084, 0.9618], ["Ga", 0.3264, 0.8813, 0.9444], ["O", 0.5077, 0.5047, 0.6167], ["O", 0.3495, 0.4622, 0.862], ["O", 0.6665, 0.3684, 0.9642], ["O", 0.6987, 0.3272, 0.6151], ["O", 0.8374, 0.6961, 0.6165], ["O", 0.6609, 0.7787, 0.6633], ["O", 0.9497, 0.5046, 0.7241], ["O", 0.1145, 0.9924, 0.8172], ["O", 0.3651, 0.5436, 0.7571], ["O", 0.7508, 0.9615, 0.7616], ["Ga", 0.1843, 0.8037, 0.6815], ["Ga", 0.0411, 0.5859, 0.794], ["Y", 0.0292, 0.7251, 0.7415], ["Ga", 0.0026, 0.8268, 0.9471], ["N", 0.1803, 0.3269, 0.6173], ["Ga", 0.4569, 0.0485, 0.7824], ["Ga", 0.6703, 0.1839, 0.8956], ["O", 0.3396, 0.9025, 0.6593], ["O", 0.1686, 0.8484, 0.964], ["Ga", 0.3595, 0.8617, 0.882], ["O", 0.9591, 0.5824, 0.8782], ["O", 0.469, 0.9856, 0.6127], ["O", 0.0024, 0.1747, 0.8164]]}, "structure_after_r2scan": {"lattice_angstrom": [[9.567, 5.524, 0.0], [-9.567, 5.524, 0.0], [0.0, 0.0, 48.635]], "sites_fractional": [["Ga", 0.0019, 0.4965, 0.5778], ["Ga", 0.1626, 0.8315, 0.5733], ["Ga", 0.0046, 0.0035, 0.5766], ["Ga", 0.165, 0.3308, 0.5783], ["Ga", 0.3342, 0.6664, 0.5763], ["Ga", 0.3372, 0.1668, 0.5778], ["Ga", 0.5002, 0.4995, 0.5775], ["Ga", 0.6695, 0.8358, 0.5766], ["Ga", 0.4999, 0.0015, 0.5753], ["Ga", 0.6686, 0.3338, 0.5774], ["Ga", 0.8329, 0.6684, 0.5775], ["Ga", 0.8369, 0.1647, 0.577], ["N", 0.1659, 0.6641, 0.5633], ["N", 0.3318, 0.9997, 0.5628], ["N", 0.1707, 0.1674, 0.5636], ["N", 0.3337, 0.4995, 0.5644], ["N", 0.5014, 0.8338, 0.5637], ["N", 0.5043, 0.3358, 0.5639], ["N", 0.6659, 0.6659, 0.5642], ["N", 0.8366, 0.9999, 0.5635], ["N", 0.6692, 0.167, 0.5641], ["N", 0.8364, 0.5029, 0.5649], ["N", 0.9965, 0.8335, 0.5632], ["N", 0.0008, 0.3311, 0.5632], ["Ga", 0.1662, 0.6652, 0.5233], ["Ga", 0.3334, 0.0011, 0.5231], ["Ga", 0.1675, 0.1672, 0.5239], ["Ga", 0.3331, 0.4993, 0.524], ["Ga", 0.5002, 0.8332, 0.5235], ["Ga", 0.5007, 0.3338, 0.5239], ["Ga", 0.6664, 0.6661, 0.5239], ["Ga", 0.834, 0.0004, 0.5235], ["Ga", 0.6676, 0.1672, 0.5237], ["Ga", 0.8341, 0.5006, 0.5242], ["Ga", 0.9986, 0.8335, 0.5232], ["Ga", 0.0006, 0.3331, 0.5237], ["N", 0.0, 0.5, 0.5103], ["N", 0.1667, 0.8333, 0.5103], ["N", 0.0, 0.0, 0.5103], ["N", 0.1667, 0.3333, 0.5103], ["N", 0.3333, 0.6667, 0.5103], ["N", 0.3333, 0.1667, 0.5103], ["N", 0.5, 0.5, 0.5103], ["N", 0.6667, 0.8333, 0.5103], ["N", 0.5, 0.0, 0.5103], ["N", 0.6667, 0.3333, 0.5103], ["N", 0.8333, 0.6667, 0.5103], ["N", 0.8333, 0.1667, 0.5103], ["Ga", 0.0, 0.5, 0.4701], ["Ga", 0.1667, 0.8333, 0.4701], ["Ga", 0.0, 0.0, 0.4701], ["Ga", 0.1667, 0.3333, 0.4701], ["Ga", 0.3333, 0.6667, 0.4701], ["Ga", 0.3333, 0.1667, 0.4701], ["Ga", 0.5, 0.5, 0.4701], ["Ga", 0.6667, 0.8333, 0.4701], ["Ga", 0.5, 0.0, 0.4701], ["Ga", 0.6667, 0.3333, 0.4701], ["Ga", 0.8333, 0.6667, 0.4701], ["Ga", 0.8333, 0.1667, 0.4701], ["N", 0.1667, 0.6667, 0.4569], ["N", 0.3333, 1.0, 0.4569], ["N", 0.1667, 0.1667, 0.4569], ["N", 0.3333, 0.5, 0.4569], ["N", 0.5, 0.8333, 0.4569], ["N", 0.5, 0.3333, 0.4569], ["N", 0.6667, 0.6667, 0.4569], ["N", 0.8333, 1.0, 0.4569], ["N", 0.6667, 0.1667, 0.4569], ["N", 0.8333, 0.5, 0.4569], ["N", 0.0, 0.8333, 0.4569], ["N", 1.0, 0.3333, 0.4569], ["Ga", 0.1667, 0.6667, 0.4167], ["Ga", 0.3333, 1.0, 0.4167], ["Ga", 0.1667, 0.1667, 0.4167], ["Ga", 0.3333, 0.5, 0.4167], ["Ga", 0.5, 0.8333, 0.4167], ["Ga", 0.5, 0.3333, 0.4167], ["Ga", 0.6667, 0.6667, 0.4167], ["Ga", 0.8333, 1.0, 0.4167], ["Ga", 0.6667, 0.1667, 0.4167], ["Ga", 0.8333, 0.5, 0.4167], ["Ga", 0.0, 0.8333, 0.4167], ["Ga", 1.0, 0.3333, 0.4167], ["N", 0.0, 0.5, 0.4035], ["N", 0.1667, 0.8333, 0.4035], ["N", 0.0, 0.0, 0.4035], ["N", 0.1667, 0.3333, 0.4035], ["N", 0.3333, 0.6667, 0.4035], ["N", 0.3333, 0.1667, 0.4035], ["N", 0.5, 0.5, 0.4035], ["N", 0.6667, 0.8333, 0.4035], ["N", 0.5, 0.0, 0.4035], ["N", 0.6667, 0.3333, 0.4035], ["N", 0.8333, 0.6667, 0.4035], ["N", 0.8333, 0.1667, 0.4035], ["Ga", 0.0, 0.5, 0.3633], ["Ga", 0.1667, 0.8333, 0.3633], ["Ga", 0.0, 0.0, 0.3633], ["Ga", 0.1667, 0.3333, 0.3633], ["Ga", 0.3333, 0.6667, 0.3633], ["Ga", 0.3333, 0.1667, 0.3633], ["Ga", 0.5, 0.5, 0.3633], ["Ga", 0.6667, 0.8333, 0.3633], ["Ga", 0.5, 0.0, 0.3633], ["Ga", 0.6667, 0.3333, 0.3633], ["Ga", 0.8333, 0.6667, 0.3633], ["Ga", 0.8333, 0.1667, 0.3633], ["N", 0.1667, 0.6667, 0.3501], ["N", 0.3333, 1.0, 0.3501], ["N", 0.1667, 0.1667, 0.3501], ["N", 0.3333, 0.5, 0.3501], ["N", 0.5, 0.8333, 0.3501], ["N", 0.5, 0.3333, 0.3501], ["N", 0.6667, 0.6667, 0.3501], ["N", 0.8333, 1.0, 0.3501], ["N", 0.6667, 0.1667, 0.3501], ["N", 0.8333, 0.5, 0.3501], ["N", 0.0, 0.8333, 0.3501], ["N", 1.0, 0.3333, 0.3501], ["H", 0.3333, 1.0, 0.3292], ["H", 0.1667, 0.1667, 0.3292], ["H", 0.3333, 0.5, 0.3292], ["H", 0.5, 0.8333, 0.3292], ["H", 0.6667, 0.6667, 0.3292], ["H", 0.6667, 0.1667, 0.3292], ["H", 0.8333, 0.5, 0.3292], ["H", 0.0, 0.8333, 0.3292], ["H", 1.0, 0.3333, 0.3292], ["Ga", 0.0021, 0.5016, 0.9998], ["Ga", 0.1662, 0.8358, 0.0017], ["Ga", 0.9996, 0.9992, 0.0004], ["Ga", 0.162, 0.3282, 0.9984], ["Ga", 0.3283, 0.6652, 0.0002], ["Ga", 0.3347, 0.1703, 0.0017], ["Ga", 0.4995, 0.5003, 0.0007], ["Ga", 0.6649, 0.8353, 0.9992], ["Ga", 0.4971, 1.0, 0.9982], ["Ga", 0.6664, 0.3348, 0.0015], ["Ga", 0.8328, 0.6627, 0.9999], ["Ga", 0.8336, 0.1684, 0.0], ["N", 0.1669, 0.6692, 0.0138], ["N", 0.3341, 0.0031, 0.0135], ["N", 0.1648, 0.1659, 0.0135], ["N", 0.3293, 0.4965, 0.0122], ["N", 0.4976, 0.8321, 0.0129], ["N", 0.501, 0.3365, 0.0142], ["N", 0.6676, 0.669, 0.0123], ["N", 0.8322, 0.9995, 0.0124], ["N", 0.6652, 0.1661, 0.0127], ["N", 0.8339, 0.4997, 0.014], ["N", 0.9968, 0.8317, 0.0135], ["N", 0.0006, 0.3324, 0.0133], ["Ga", 0.1667, 0.6667, 0.0536], ["Ga", 0.3343, 0.0005, 0.0534], ["Ga", 0.1663, 0.1671, 0.0534], ["Ga", 0.3321, 0.499, 0.0529], ["Ga", 0.4996, 0.8334, 0.0529], ["Ga", 0.5004, 0.334, 0.054], ["Ga", 0.6673, 0.6675, 0.053], ["Ga", 0.833, 0.9998, 0.053], ["Ga", 0.6662, 0.1662, 0.053], ["Ga", 0.834, 0.5002, 0.0536], ["Ga", 0.9993, 0.833, 0.0535], ["Ga", 0.0003, 0.3332, 0.0532], ["N", 0.0, 0.5, 0.0666], ["N", 0.1667, 0.8333, 0.0666], ["N", 0.0, 0.0, 0.0666], ["N", 0.1667, 0.3333, 0.0666], ["N", 0.3333, 0.6667, 0.0666], ["N", 0.3333, 0.1667, 0.0666], ["N", 0.5, 0.5, 0.0666], ["N", 0.6667, 0.8333, 0.0666], ["N", 0.5, 0.0, 0.0666], ["N", 0.6667, 0.3333, 0.0666], ["N", 0.8333, 0.6667, 0.0666], ["N", 0.8333, 0.1667, 0.0666], ["Ga", 0.0, 0.5, 0.1068], ["Ga", 0.1667, 0.8333, 0.1068], ["Ga", 0.0, 0.0, 0.1068], ["Ga", 0.1667, 0.3333, 0.1068], ["Ga", 0.3333, 0.6667, 0.1068], ["Ga", 0.3333, 0.1667, 0.1068], ["Ga", 0.5, 0.5, 0.1068], ["Ga", 0.6667, 0.8333, 0.1068], ["Ga", 0.5, 0.0, 0.1068], ["Ga", 0.6667, 0.3333, 0.1068], ["Ga", 0.8333, 0.6667, 0.1068], ["Ga", 0.8333, 0.1667, 0.1068], ["N", 0.1667, 0.6667, 0.12], ["N", 0.3333, 1.0, 0.12], ["N", 0.1667, 0.1667, 0.12], ["N", 0.3333, 0.5, 0.12], ["N", 0.5, 0.8333, 0.12], ["N", 0.5, 0.3333, 0.12], ["N", 0.6667, 0.6667, 0.12], ["N", 0.8333, 1.0, 0.12], ["N", 0.6667, 0.1667, 0.12], ["N", 0.8333, 0.5, 0.12], ["N", 0.0, 0.8333, 0.12], ["N", 1.0, 0.3333, 0.12], ["Ga", 0.1667, 0.6667, 0.1602], ["Ga", 0.3333, 1.0, 0.1602], ["Ga", 0.1667, 0.1667, 0.1602], ["Ga", 0.3333, 0.5, 0.1602], ["Ga", 0.5, 0.8333, 0.1602], ["Ga", 0.5, 0.3333, 0.1602], ["Ga", 0.6667, 0.6667, 0.1602], ["Ga", 0.8333, 1.0, 0.1602], ["Ga", 0.6667, 0.1667, 0.1602], ["Ga", 0.8333, 0.5, 0.1602], ["Ga", 0.0, 0.8333, 0.1602], ["Ga", 1.0, 0.3333, 0.1602], ["N", 0.0, 0.5, 0.1734], ["N", 0.1667, 0.8333, 0.1734], ["N", 0.0, 0.0, 0.1734], ["N", 0.1667, 0.3333, 0.1734], ["N", 0.3333, 0.6667, 0.1734], ["N", 0.3333, 0.1667, 0.1734], ["N", 0.5, 0.5, 0.1734], ["N", 0.6667, 0.8333, 0.1734], ["N", 0.5, 0.0, 0.1734], ["N", 0.6667, 0.3333, 0.1734], ["N", 0.8333, 0.6667, 0.1734], ["N", 0.8333, 0.1667, 0.1734], ["Ga", 0.0, 0.5, 0.2136], ["Ga", 0.1667, 0.8333, 0.2136], ["Ga", 0.0, 0.0, 0.2136], ["Ga", 0.1667, 0.3333, 0.2136], ["Ga", 0.3333, 0.6667, 0.2136], ["Ga", 0.3333, 0.1667, 0.2136], ["Ga", 0.5, 0.5, 0.2136], ["Ga", 0.6667, 0.8333, 0.2136], ["Ga", 0.5, 0.0, 0.2136], ["Ga", 0.6667, 0.3333, 0.2136], ["Ga", 0.8333, 0.6667, 0.2136], ["Ga", 0.8333, 0.1667, 0.2136], ["N", 0.1667, 0.6667, 0.2268], ["N", 0.3333, 1.0, 0.2268], ["N", 0.1667, 0.1667, 0.2268], ["N", 0.3333, 0.5, 0.2268], ["N", 0.5, 0.8333, 0.2268], ["N", 0.5, 0.3333, 0.2268], ["N", 0.6667, 0.6667, 0.2268], ["N", 0.8333, 1.0, 0.2268], ["N", 0.6667, 0.1667, 0.2268], ["N", 0.8333, 0.5, 0.2268], ["N", 0.0, 0.8333, 0.2268], ["N", 1.0, 0.3333, 0.2268], ["H", 0.3333, 1.0, 0.2477], ["H", 0.1667, 0.1667, 0.2477], ["H", 0.3333, 0.5, 0.2477], ["H", 0.5, 0.8333, 0.2477], ["H", 0.6667, 0.6667, 0.2477], ["H", 0.6667, 0.1667, 0.2477], ["H", 0.8333, 0.5, 0.2477], ["H", 0.0, 0.8333, 0.2477], ["H", 1.0, 0.3333, 0.2477], ["Ga", 0.9532, 0.4245, 0.8864], ["Ga", 0.5176, 0.6952, 0.6902], ["O", 0.3711, 0.7265, 0.8646], ["O", 0.1735, 0.7029, 0.7696], ["Ga", 0.7145, 0.5669, 0.6988], ["Ga", 0.3715, 0.1689, 0.8938], ["Ga", 0.1406, 0.1698, 0.8005], ["Ga", 0.9792, 0.3287, 0.9448], ["O", 0.3486, 0.5429, 0.6771], ["Ga", 0.8397, 0.4821, 0.9475], ["Ga", 0.9719, 0.8213, 0.8051], ["O", 0.8199, 0.3532, 0.9193], ["Ga", 0.0814, 0.7656, 0.8913], ["Ga", 0.6576, 0.6651, 0.634], ["Y", 0.7547, 0.3889, 0.753], ["O", 0.3478, 0.1305, 0.764], ["O", 0.8584, 0.6599, 0.9617], ["O", 0.0229, 0.0022, 0.6152], ["O", 0.138, 0.97, 0.7184], ["O", 0.2135, 0.1019, 0.9145], ["O", 0.7836, 0.3085, 0.8669], ["Ga", 0.6769, 0.3923, 0.6489], ["Ga", 0.4657, 0.2989, 0.7838], ["Ga", 0.3401, 0.3196, 0.6299], ["Ga", 0.0572, 0.1596, 0.638], ["O", 0.8502, 0.1558, 0.6152], ["O", 0.5978, 0.4667, 0.8375], ["O", 0.3183, 0.676, 0.6146], ["Ga", 0.2605, 0.0115, 0.8362], ["O", 0.5117, 0.3263, 0.9104], ["Ga", 0.4077, 0.3629, 0.8418], ["O", 0.0736, 0.4336, 0.8576], ["Ga", 0.9808, 0.9146, 0.6963], ["N", 0.2475, 0.7744, 0.9129], ["O", 0.8288, 0.1616, 0.9616], ["N", 0.8253, 0.3721, 0.6654], ["O", 0.9747, 0.8087, 0.9114], ["O", 0.6479, 0.7207, 0.8685], ["Ga", 0.171, 0.1568, 0.9456], ["O", 0.1261, 0.2897, 0.9599], ["Ga", 0.9872, 0.4713, 0.6899], ["O", 0.5979, 0.2411, 0.7857], ["O", 0.5676, 0.4428, 0.7603], ["O", 0.2136, 0.7714, 0.7153], ["O", 0.3704, 0.1877, 0.6147], ["Ga", 0.0114, 0.3454, 0.8233], ["Ga", 0.6625, 0.0169, 0.9445], ["O", 0.9275, 0.0253, 0.7151], ["O", 0.4856, 0.6456, 0.8143], ["Ga", 0.2331, 0.3537, 0.6907], ["O", 0.0221, 0.9945, 0.9623], ["Ga", 0.5039, 0.3511, 0.9463], ["N", 0.3322, 0.3254, 0.8045], ["Y", 0.1863, 0.5077, 0.6436], ["O", 0.6724, 0.5445, 0.6607], ["Ga", 0.3537, 0.5073, 0.7936], ["O", 0.4739, 0.0683, 0.8903], ["O", 0.2325, 0.2372, 0.6621], ["Ga", 0.634, 0.6597, 0.8329], ["O", 0.8115, 0.7154, 0.824], ["O", 0.653, 0.0589, 0.6569], ["O", 0.1085, 0.6264, 0.6664], ["O", 0.5367, 0.225, 0.6661], ["O", 0.0581, 0.8678, 0.6659], ["Ga", 0.5003, 0.0691, 0.6469], ["O", 0.0039, 0.4643, 0.6149], ["O", 0.3313, 0.657, 0.9617], ["O", 0.6686, 0.3916, 0.7112], ["N", 0.0551, 0.3379, 0.6848], ["Ga", 0.8507, 0.3089, 0.6309], ["O", 0.9591, 0.8583, 0.7686], ["N", 0.4965, 0.0003, 0.9596], ["O", 0.1962, 0.5067, 0.81], ["Ga", 0.2556, 0.5581, 0.8462], ["Ga", 0.2296, 0.6015, 0.9265], ["O", 0.3397, 0.1856, 0.8569], ["Y", 0.3435, 0.7403, 0.744], ["O", 0.3843, 0.9926, 0.8159], ["Ga", 0.728, 0.9585, 0.6441], ["O", 0.5225, 0.8244, 0.7136], ["Ga", 0.4993, 0.6669, 0.9483], ["N", 0.7483, 0.1602, 0.7156], ["Ga", 0.2215, 0.1283, 0.7392], ["Ga", 0.6851, 0.249, 0.692], ["O", 0.7015, 0.0532, 0.909], ["Ga", 0.9159, 0.9893, 0.755], ["Ga", 0.0066, 0.8386, 0.6298], ["O", 0.2159, 0.8929, 0.8665], ["O", 0.0899, 0.4301, 0.9136], ["Ga", 0.4765, 0.6442, 0.88], ["O", 0.1418, 0.8146, 0.6117], ["O", 0.0948, 0.1445, 0.7628], ["O", 0.8854, 0.5788, 0.7724], ["O", 0.9073, 0.0524, 0.6619], ["O", 0.3428, 0.2152, 0.9646], ["O", 0.647, 0.837, 0.9601], ["O", 0.9118, 0.4199, 0.809], ["Ga", 0.6458, 0.9888, 0.735], ["O", 0.0357, 0.7077, 0.8208], ["O", 0.8738, 0.7281, 0.7075], ["Ga", 0.3025, 0.8256, 0.6251], ["O", 0.5694, 0.5893, 0.7114], ["Y", 0.8252, 0.5234, 0.8389], ["O", 0.4114, 0.6226, 0.9153], ["O", 0.6803, 0.8324, 0.6141], ["O", 0.3059, 0.3086, 0.7211], ["O", 0.4884, 0.9556, 0.7567], ["Ga", 0.9013, 0.1605, 0.6964], ["Ga", 0.454, 0.4708, 0.7379], ["N", 0.0026, 0.4931, 0.9618], ["O", 0.5081, 0.5135, 0.9618], ["Ga", 0.3274, 0.8907, 0.9435], ["O", 0.5038, 0.5023, 0.6168], ["O", 0.3524, 0.4734, 0.8618], ["O", 0.6626, 0.3692, 0.9639], ["O", 0.6956, 0.3256, 0.6149], ["O", 0.8342, 0.6961, 0.6164], ["O", 0.651, 0.7774, 0.6631], ["O", 0.947, 0.5087, 0.7235], ["O", 0.1133, 0.0027, 0.8168], ["O", 0.3634, 0.5489, 0.7565], ["O", 0.7473, 0.9631, 0.761], ["Ga", 0.1812, 0.8051, 0.6812], ["Ga", 0.039, 0.5946, 0.7935], ["Y", 0.0257, 0.7301, 0.7407], ["Ga", 0.0019, 0.8294, 0.9469], ["N", 0.1769, 0.3244, 0.6169], ["Ga", 0.4561, 0.0537, 0.7823], ["Ga", 0.6767, 0.1907, 0.8943], ["O", 0.3376, 0.9051, 0.6592], ["O", 0.1688, 0.8515, 0.9637], ["Ga", 0.3637, 0.8754, 0.8807], ["O", 0.9613, 0.5923, 0.8778], ["O", 0.4636, 0.9821, 0.6124], ["O", 0.0021, 0.1865, 0.8159]]}, "definitions": "The barrier for holes is the channel's valence edge less the insulator's, and that for electrons is the insulator's conduction edge less the channel's. By our own rule, the glass's valence edge passes over one filled level for every 20 anions, which in oxides usually puts it 0.2 to 0.7 eV under the highest, and with nitrogen can put it further. Its conduction edge passes over up to as many empty levels that are spread over fewer than ten atoms.", "run_times": ["r²SCAN and HSE06 on the channel's crystal (4 atoms): 11 s on 16 vCPUs (Intel Xeon).", "melt, quench and vibrations of the glass with PET-MAD, 6 runs (119 atoms): 2,063 to 3,114 s each on 4 vCPUs (AMD EPYC).", "r²SCAN relaxation of the glass in the DFT code, 6 runs (119 atoms): 244 to 648 s each on 16 vCPUs (Intel Xeon).", "levels of the glass in the DFT code, once with HSE06 and twice with dielectric-dependent PBE0, 6 runs (119 atoms): 579 to 1,473 s each on 16 vCPUs (Intel Xeon).", "melt and quench of the insulator on the channel with PET-MAD, 10 runs (303 atoms): 1,064 to 2,178 s each on 16 vCPUs (AMD EPYC).", "r²SCAN relaxation of the stack in the DFT code, 10 runs (393 atoms): 365 to 1,041 s each on 16 vCPUs (Intel Xeon)."]}